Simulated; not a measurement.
{"formula": "NaF", "space_group": "Fm-3m", "property": "lattice thermal conductivity", "of": {"temperature_K": 300}, "method": {"name": "the phonons' Boltzmann equation with three-phonon, four-phonon and isotope scattering, and wave-like tunnelling between branches, on forces from r²SCAN", "program": "The DFT code, phono3py 4.13 and FourPhonon 1.3, with our own scripts for the force constants", "known_error": "In our test of r²SCAN near 300 K on 44 crystals that are bonded in three dimensions, it lay typically 13% above single crystals' measured values and 50% above polycrystals', and one in ten was off by a factor of 2."}, "notes": ["The conductivity is a mean over directions, for the perfect lattice as it is at 0 K, whether or not that survives to this temperature.", "The force constants were fitted to the forces in 72 randomly displaced supercells, with Born charges found by perturbation theory with r²SCAN.", "The strongest bonds set the cubic forces' share, which says little of a loosely held atom.", "The carriers' medians are weighted by the heat that each mode carries, and that of the free path needn't be the product of the other two. These medians follow whichever modes still carry the heat, so more scattering can raise them.", "Branches are counted from the lowest at each wavevector.", "The phonons' mesh has 9,261 wavevectors, and a listed mode's share of the heat is that of all its equivalent wavevectors together. The modes nearest Γ also stand for the longer waves that the mesh misses, so their shares, and those of the lowest frequencies, depend on the mesh. The four-phonon rates are sampled at random, so the lifetime and share of a mode that is scattered mostly that way can be far off.", "Tunnelling between branches is in the conductivity, and is left out of the shares of the heat and of the medians.", "The grains' walls are taken to scatter every phonon.", "Wavevectors q are in the reciprocal axes of the conventional cell.", "The remaining notes are on the crystal's structure and ground state.", "The gap of a halide in r²SCAN is typically 25 to 35% too narrow, by our tests."], "values": {"conductivity_W_per_m_K": 19, "isotopically_pure_conductivity_W_per_m_K": 19, "conductivity_in_100_nm_grains_W_per_m_K": 15, "frequency_below_which_heat_is_carried_in_100_nm_grains_cm-1": {"50%": 163, "90%": 248}, "percent_of_heat_by_the_lowest_three_branches_in_100_nm_grains": 88, "lattice_thermal_diffusivity_mm2_per_s": 6.3, "isochoric_heat_capacity_MJ_per_m3_K": 3.06, "heat_carriers": {"median_free_path_nm": 16, "median_speed_km_per_s": 3.2, "median_lifetime_ps": 4.5, "percent_of_heat_capacity_that_carries_half_the_heat": 7.8}, "frequency_below_which_heat_is_carried_cm-1": {"50%": 152, "90%": 237}, "percent_of_heat_by_frequency_cm-1": {"0 to 50": 14, "50 to 100": 14, "100 to 150": 22, "150 to 200": 30, "200 to 250": 13, "250 to 300": 5, "over 300": 3}, "percent_of_heat_by_branch": {"1": 42, "2": 30, "3": 19, "4": 4, "5": 2, "6": 3}, "modes_that_carry_the_most_heat": [{"branch": 1, "at": "q = (2/21, 0, 0)", "equivalent_wavevectors": 6, "frequency_cm-1": 22, "speed_km_per_s": 3.1, "lifetime_ps": 280, "percent_of_heat": 2.7}, {"branch": 2, "at": "q = (2/21, 0, 0)", "equivalent_wavevectors": 6, "frequency_cm-1": 22, "speed_km_per_s": 3.1, "lifetime_ps": 280, "percent_of_heat": 2.7}, {"branch": 1, "at": "q = (2/21, 2/21, 0)", "equivalent_wavevectors": 12, "frequency_cm-1": 31, "speed_km_per_s": 3.2, "lifetime_ps": 120, "percent_of_heat": 1.9}, {"branch": 3, "at": "q = (1/21, 1/21, 1/21)", "equivalent_wavevectors": 8, "frequency_cm-1": 34, "speed_km_per_s": 5.7, "lifetime_ps": 41, "percent_of_heat": 1.8}, {"branch": 1, "at": "q = (4/21, 2/21, 0)", "equivalent_wavevectors": 24, "frequency_cm-1": 49, "speed_km_per_s": 3.2, "lifetime_ps": 67, "percent_of_heat": 1.7}, {"branch": 1, "at": "q = (2/7, 2/21, 0)", "equivalent_wavevectors": 24, "frequency_cm-1": 68, "speed_km_per_s": 3.0, "lifetime_ps": 39, "percent_of_heat": 0.9}, {"branch": 1, "at": "q = (2/7, 4/21, 0)", "equivalent_wavevectors": 24, "frequency_cm-1": 80, "speed_km_per_s": 3.3, "lifetime_ps": 26, "percent_of_heat": 0.7}, {"branch": 1, "at": "q = (5/21, 1/7, 1/21)", "equivalent_wavevectors": 48, "frequency_cm-1": 66, "speed_km_per_s": 3.3, "lifetime_ps": 12, "percent_of_heat": 0.7}], "heat_capacity_weighted_anharmonic_linewidth_percent_of_frequency": 2.2, "that_linewidth_without_four_phonon_scattering_percent": 0.9, "cubic_forces_at_classical_thermal_displacements_percent_of_harmonic": 25, "four_phonon_percent_of_heat_carrying_phonons_scattering": 33, "tunnelling_percent_of_conductivity": 1}, "measured": ["The measured thermal conductivity of the lattice is 18.4 W/(m K), at 300 K (quoted by Toher et al., arXiv:1407.7789, 2014).", "Defects scatter too, so a real sample's value tends to lie below a perfect crystal's.", "Measured: thermal conductivity 10.5 W/(m K) (273 K, sample pressed at 8000 atm).", "Measured: thermal conductivity 10.5 W/(m K) (polycrystal, 273 K, pressed at 8000 atm)."], "structure": {"cell": {"a": 4.594}, "sites": [["Na", "4a", 0, 0, 0], ["F", "4b", 0.5, 0.5, 0.5]], "relaxed_in": "r²SCAN", "starting_structure": "a measured one from the Crystallography Open Database"}, "ground_state": {"method": "r²SCAN", "program": "dft", "energy_above_hull_meV_per_atom": 0, "magnetic_order": "none"}, "notes_on_the_results": {"notes": ["The conductivity would be 108% higher without four-phonon scattering, and 6% lower in the relaxation-time approximation. The rise without four-phonon scattering is more than those collisions' share suggests, partly since it rests on modes with little other scattering, which are sampled coarsely.", "Our own correction for the longest sound waves, which phono3py's mesh samples poorly, gives 4% of the conductivity.", "By the fitted force constants, the lowest optical mode at Γ is 262 cm⁻¹, with 55% of its kinetic energy on F and 45% on Na; and the lowest mode of the waves that double the cell, at X, is 145 cm⁻¹, moving the atoms mostly across the wavevector, with 59% of its kinetic energy on Na and 41% on F.", "A separate calculation of its harmonic spectrum, by frozen waves, found no imaginary mode at its own wavevectors."]}, "run_times": {"this_property": ["Drawing of randomly displaced supercells: 1 s on 4 vCPUs (Intel Xeon).", "r²SCAN single point, 76 runs: from 6 s (18 atoms, 18 k-points) to 14 s (32 atoms, 12 k-points) on 4 vCPUs (AMD EPYC), summing to 12 min.", "r²SCAN DFPT permittivity and Born charges with their ground state (2 atoms, 7×7×7 k-mesh, further k-points of its own for the field's response): 6 s on 4 vCPUs (AMD EPYC).", "phono3py and FourPhonon, phonon Boltzmann transport with three-phonon scattering and randomly sampled four-phonon processes, after a fit of force constants to given forces (2 atoms, 9,261 three-phonon q-points): 90 s on 16 vCPUs (Intel Xeon).", "Together these used 71 vCPU-minutes."]}}